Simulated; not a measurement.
{"fragment": "WCl6", "formula": "WCl6", "covered_by": "N(CH3)2*, 4 in the cell, or 3.2 a nm²", "face": "tetragonal WSi₂(112)", "about": "Part of a network of reactions for the thermal atomic layer deposition of WSi2 on itself. The slab was cut from the crystal at rev-vdW-DF2's lattice (a = 3.226, c = 7.858 Å), and is 8.4 Å thick, with its lowest 57% of atoms held and Si outermost. In rev-vdW-DF2 it had the lowest surface energy of 19 endings of 9 low-index faces that aren't polar, each in its smallest cell, at chemical potentials midway between those of the film's equilibria with its two neighbouring solids. In rev-vdW-DF2's tests of this slab with Cl, CO and an adatom, a finer k-mesh than the energies' moved an energy of adsorption by up to 0.005 eV (0.3%), a wider cell (where the site was the same) by 0.04 eV (2.4%), and more held layers by 0.09 eV (5.5%), where the percentages are of those energies' mean size. Its outer atoms shift off their symmetric places, in patterns that lie within 0.02 eV a cell of one another. The film is taken to be this form of the crystal, though it may grow in another, or be amorphous.", "method": "Plane-wave PAW DFT in our DFT code. rev-vdW-DF2 made the structures and vibrations, from starts that learned potentials proposed, and r²SCAN+rVV10, optB88-vdW and RPBE are single points on those structures. optB88-vdW is close kin to rev-vdW-DF2, so their agreement shows little. RPBE has no dispersion, so it binds large fragments too weakly, to the slab and to each other. A star marks what is adsorbed. Energies are electronic, with no zero-point energy unless they say so. PET-MAD ran with D3 dispersion. The slab is W24Si60, with its lowest 48 atoms held, in a cell of 1.24 nm² by 30 Å, with a dipole correction. Its k-mesh is 2×2 shifted for structures and 3×3 for energies, which are extrapolated from a Gaussian smearing of 0.2 eV. Each energy had a search for lower electronic states. rev-vdW-DF2's also tested for a magnet, and the other methods have spin only where it found one. In a bond or a structure the slab's atoms are marked (s) and the layer's (l), and z is from the slab's highest atom under the layer alone. Atoms count as bonded within 1.22 times the sum of their covalent radii plus 0.1 Å, and hollows of different stacking aren't told apart. Wavenumbers are with the slab held still, so by the reduced mass the stretch of a bond to one of its atoms is too low, by up to about half where that atom is much the lighter. The layer is held still too, so the stretch of a heavy atom's bond to one of its light atoms can be several times too low. The layer's copies are spectators, and whatever the equation names is added to them. Every structure has that same count, which stay whole on the slab but are arranged anew, and its energy is taken against the layer alone, as its own search arranged it, which needn't be the lowest way. What is added can squeeze the spectators into the rest of a small cell, which can cost more than on a wide face at this coverage. Only a metal atom that is added, bare or in a complex, may bond to spectators, and not if one of its ligands is their like. Any other bond to one counts as another species, and so as another step. Whether such a layer would form, or last at a process's temperature, isn't tested here.", "the_layer_alone_in_rev-vdW-DF2": {"copies_by_their_bonds": {"N to 1 Si": 4}}, "known_errors": ["Against 9 binding energies of H, O and small molecules on Ru, Rh and Ir, derived from measurements, the mean absolute error was 0.33 eV (29% of the mean size) in rev-vdW-DF2, 0.49 (43%) in r²SCAN+rVV10, 0.33 (29%) in optB88-vdW and 0.29 (25%) in RPBE. In rev-vdW-DF2, all of them were too strong. RPBE's error is mostly that of NH₃ and two alkanes, which it binds too weakly or not at all. In rev-vdW-DF2, 7 differences between them of over 0.2 eV (0.61 on average) were 25% off, and 100% had the right sign. So rev-vdW-DF2 missed our pass mark (0.2 eV and 25%, with differences under 50% off and 85% right in sign). Trends between faces are barely tested. No measured case had a halogen, a precursor or a large ligand, or was on Mo or a compound.", "In all 26 whole reactions that were checked against tabulated enthalpies (of metal halides, carbonyls and RuO₄), all four methods put the way from the gaseous precursor to the film too far uphill, by a mean 1.6 to 1.9 eV a molecule (47% to 57% of the mean size). Their spread doesn't show this error, and how it's shared among the steps is unknown.", "That check is of clean faces. Among spectators only two values were checked, water's binding among O on Ru and CO's barrier to burning among O on Rh (with 0.44 of a layer, against the measured 0.5), and the mean absolute error was 0.18 eV (20% of the mean size) in rev-vdW-DF2, 0.33 (37%) in r²SCAN+rVV10, 0.18 (21%) in optB88-vdW and 0.27 (30%) in RPBE. These are too few for a pass.", "A lower arrangement may exist. A fragment that is no step's reactant has seldom had such a start.", "Of 161 random states and tops on covered faces, a search twice as long from another seed found one lower by over 0.1 eV for 29 (18%), by 1.12 eV at most, and only a higher one for 25. It found one for 1 of the 2 that had none.", "In 14 random cases with no spin in the narrower cells, VASP's r²SCAN+rVV10 gave the saddles' heights over their two ends within 0.008 eV of this program's on average (1.0% of their mean size), and 0.04 eV at worst."], "search": "The learned potential PET-MAD relaxed 56 starts, and then 32 changes to the lowest. The starts brought the free molecule down onto the layer or into a hole in it, or took its poses from the clean face, so a lower form may lie behind a barrier. Some were set aside, as it broke up (8 starts). Another learned potential relaxed the lowest again. DFT relaxed 6 of the proposed structures.", "reaction": "WCl6(g) → WCl6*", "its_energy_eV": {"covered": {"rev-vdW-DF2": -2.14, "r²SCAN+rVV10": -2.64, "optB88-vdW": -2.4, "RPBE": -0.16, "range": "2.48 eV, 135% of their mean size (0.50 eV without RPBE)", "signs": "agree"}, "clean": {"rev-vdW-DF2": -2.27, "r²SCAN+rVV10": -2.83, "optB88-vdW": -2.41, "RPBE": -1.3}}, "rise_from_the_clean_face_eV": {"rev-vdW-DF2": 0.13, "r²SCAN+rVV10": 0.18, "optB88-vdW": 0.01, "RPBE": 1.13, "range": "1.12 eV, 309% of their mean size (0.17 eV without RPBE)", "signs": "too near zero to tell"}, "in_rev-vdW-DF2": {"bonded": "Cl to 1 Si (×2)", "bonded_on_the_clean_face": "Cl to 1 Si (×2)", "bonds_to_the_slab_Å": {"Cl6–Si(s)": [2.27], "Cl7–Si(s)": [2.28]}, "own_bonds_Å": {"W1–Cl2": 2.29, "W1–Cl3": 2.31, "W1–Cl4": 2.29, "W1–Cl5": 2.3, "W1–Cl6": 2.6, "W1–Cl7": 2.64}, "bader_charge_e": -1.34, "bader_charges_e": {"W1": 1.94, "Cl2": -0.47, "Cl3": -0.51, "Cl4": -0.47, "Cl5": -0.49, "Cl6": -0.67, "Cl7": -0.67}, "work_function_eV": {"the_layer_alone": 3.76, "with_it": 5.02}, "moment_of_the_cell_μB": 1.66, "to_the_nearest_spectators_Å": ["Cl2–H(l) 2.66", "Cl4–H(l) 2.73", "Cl6–H(l) 2.74"], "structure_Å": "W1 0.00 0.00 3.64; Cl2 -1.68 0.58 5.10; Cl3 -1.23 -1.33 2.22; Cl4 0.73 -1.63 5.07; Cl5 1.51 1.61 4.30; Cl6 1.97 -0.79 2.14; Cl7 -1.02 1.93 2.17; Si(s) 2.00 -0.95 -0.13; Si(s) -1.00 2.03 -0.11; H(l) -3.47 0.07 3.20; H(l) 0.10 -3.67 3.36; H(l) 3.86 1.07 2.86"}, "doubts": ["Some of these results are doubtful; see the notes after them."], "notes_on_the_results": {"doubts": ["On PET-MAD 8 of 56 starts of WCl6* broke up, so it may split where it reaches the slab, as most of those starts put it in a ready hole in the layer. Its state is only the lowest that stayed whole.", "In rev-vdW-DF2 1 of 5 starts of WCl6* on the clean face didn't stay as they were. The lowest of those became WCl5* + Cl*, 0.02 eV above the given state, which may be short-lived."]}, "run_times": ["a search for a fragment's layers with the learned potential PET-MAD (165 atoms): 5,395 s on 16 vCPUs (AMD EPYC).", "anneals by molecular dynamics, and relaxations with a learned potential, and not DFT (120 atoms): 59 s on one shared H100.", "relaxations with a learned potential, and not DFT, 2 runs (120 to 127 atoms): 2 s each on one shared H100.", "rev-vdW-DF2 relaxation of a slab in our DFT code, 11 runs (120 to 127 atoms): 262 to 940 s each on 16 vCPUs (AMD EPYC, Intel Xeon).", "rev-vdW-DF2 single point on a slab in our DFT code, with a search for lower electronic states, 3 runs (120 atoms): 31 to 421 s each on 16 vCPUs (AMD EPYC, Intel Xeon).", "a search for a fragment's poses with the learned potential PET-MAD (91 atoms): 1,088 s on 16 vCPUs (AMD EPYC).", "a search for a fragment's poses among spectators with the learned potential PET-MAD (127 atoms): 1,017 s on 16 vCPUs (Intel Xeon).", "r²SCAN+rVV10 single point on a slab in our DFT code, with a search for lower electronic states (120 atoms): 237 s on 16 vCPUs (Intel Xeon).", "optB88-vdW single point on a slab in our DFT code, with a search for lower electronic states (120 atoms): 84 s on 16 vCPUs (Intel Xeon).", "RPBE single point on a slab in our DFT code, with a search for lower electronic states (120 atoms): 40 s on 16 vCPUs (AMD EPYC).", "rev-vdW-DF2 single point on a slab in our DFT code, with a search for lower electronic states (127 atoms): 185 s on 32 vCPUs (AMD EPYC).", "rev-vdW-DF2 force constants of an adsorbate by finite differences in our DFT code, 2 runs (127 atoms): 419 to 629 s each on 16 vCPUs (AMD EPYC).", "r²SCAN+rVV10 single point on a slab in our DFT code, with a search for lower electronic states (127 atoms): 397 s on 32 vCPUs (AMD EPYC).", "optB88-vdW single point on a slab in our DFT code, with a search for lower electronic states (127 atoms): 182 s on 32 vCPUs (AMD EPYC).", "RPBE single point on a slab in our DFT code, with a search for lower electronic states (127 atoms): 176 s on 32 vCPUs (AMD EPYC)."]}